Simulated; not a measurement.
{"property": "core-level binding energies and their shifts (XPS)", "surface": "bare hexagonal La₂O₃(0001)", "species": "AcOH (acetic acid), after a reaction on the surface. It is split into C2H3O2 (bonded to the surface's La) and H (bonded to the surface's O). Within the adsorbate 1 O–H bond opened. Within the slab 1 La–O bond formed.", "structure_from": "r²SCAN+rVV10 in our DFT code relaxed it, after a search with a learned potential. That search was for the whole adsorbate and met this product on the way, so other products may lie lower, and the barrier to it wasn't calculated. In that functional it lies at -1.89 eV from the clean slab and the free adsorbate.", "series": ["Core levels of the products of the adsorption of AcOH on bare oxides, changing the oxide", "Core levels of the products of the adsorption of AcOH on hexagonal La₂O₃(0001), changing how the surface is ended"], "slab": "The slab was cut from the bulk crystal, with 2 layers of five planes, of which the lowest is held. Its back is bare and relaxed. Here its cell has 56 O, 36 La, 2 C and 4 H in all, on 1.20 nm², which makes 0.83 of the added species per nm².", "definition": "A binding energy is the energy that takes one electron out of that atom's core shell, with the other electrons relaxed and the nuclei held, as in the main line of an X-ray photoelectron spectrum (XPS). It counts from the clean face's vacuum level, with the substrate's own lines held where they are on the clean face, as spectra are aligned in practice. A measured spectrum counts from the sample's Fermi level, and so lies several eV lower, so it's the distances between the lines here, the substrate's included, that compare with one. A shift is this line less the other, so that a positive one is a higher binding energy. Its initial-state part is the change in the depth of the shell's Kohn–Sham level without a hole, and its final-state part is the rest, which is negative where the hole is better screened. Satellites, multiplets and vibrations are left out.", "method": "Plane-wave PAW DFT in VASP 6.6.1, in r²SCAN, HSE06 and PBEsol, all on that one structure, with a cutoff of 450 eV, real-space projectors, Gaussian smearing of 0.05 eV, the Γ point, and the Coulomb kernel cut off across the vacuum. The PAW files are O, La, C and H. Each energy is the difference of two self-consistent total energies, with and without the hole (ΔSCF). The hole is spherical and has no spin, and the rest of the core is frozen. The runs have no spin. The electron leaves the slab. Our own classical correction turns the thin slab, with a hole in every cell, into a thick solid with one hole. It treats the hole as a charge in a layered dielectric (after Komsa and Pasquarello, Phys. Rev. Lett. 110, 095505, 2013), whose permittivity is the slab's own answer to a field in r²SCAN. With a hole the bands' fillings are held, with few or no empty bands, so VASP's warnings of too few bands and of their order are expected. The energy is minimised until a step gains under 3 meV, or for at most 16 steps (twice, if those still gain over 30), in PBEsol from the ground state's orbitals, and then in each other functional from the last one's. That aims at the state which grows out of the ground state, though where the hole pulls an empty level down, electrons can drift into it. Charges are Bader's, from critic2, and count the hole's own. They're only a rough guide to a shift, since a hole makes its atom's basin swell, and the border between two atoms of one element moves easily. So a species' gain of Bader electrons overstates what the hole draws from the slab, most of all where its atom is bonded to the surface. A bond here is a distance within about 0.4 Å of the sum of two covalent radii.", "scale": "The calculation gives only differences, so each functional is made to match one measured line of each element, which no shift depends on: O 1s at 539.9 eV in H2O gas (as given by Ozaki et al., 2016); C 1s at 290.84 eV in CH4 gas (as given by Wang and Chong, 2025).", "known_errors": "Our lab check was on OH, water and small molecules on oxides, half of them on TiO₂. r²SCAN missed 14 measured shifts between two lines of one element in one sample by 0.30 eV on average, or 11% of their mean size (HSE06 by 0.31 eV and PBEsol by 0.29 eV), and by 1.1 at most, and had the right sign in 14 of the 14 of 0.2 eV or more. It missed 4 distances between lines of unlike elements by 0.34 eV on average, or 0.16% (HSE06 by 0.26 eV and PBEsol by 0.53 eV), and by 0.5 at most. That met our own marks. It had no case like this one, with such a species on this sort of substrate, so these values' errors may be larger. On the molecules by which we chose the PAW files, r²SCAN's shifts differed on average from those of all-electron PySCF, whose whole core relaxes, by 0.03 eV for O (2%; 8 molecules; 0.05 eV in the final-state part alone) and 0.05 eV for C (1%; 10 molecules; 0.03 eV in the final-state part alone). In tests on a few insulators and semiconductors, a line moved by 0.03 eV on average and 0.16 at most with the holes twice as far apart, at the same coverage (21 holes, in PBEsol); by 0.03 eV on average and 0.10 at most with a thicker slab (9 holes, in PBEsol); by 0.01 eV on average and 0.08 at most with a finer k-mesh (15 holes, in PBEsol); by 0.03 eV on average and 0.13 at most with a cutoff of 600 eV and exact projectors (9 holes, in r²SCAN). Between our thin slabs of one compound, the distance of the substrate's own lines from each other varies by up to about 0.4 eV (0.7 in SrTiO₃). No shift of a surface species from a free molecule was checked against measurements, and such a one also has the error of the face's vacuum level. The lines are for this coverage, and include the field of the species in the other cells. In three PBEsol tests outside metals, a quarter of the coverage moved a line by 0.14 to 0.37 eV, or 14 to 27% of the species' change to the vacuum level. A line also depends on its structure: bonds 0.02 Å shorter moved one molecule's Hf 4f by 0.22 eV.", "not_calculated": "La's line, which charge transfer splits in two.", "substrate": {"about": "Its own lines are of a hole on one atom near the clean slab's middle, which is only 5 Å under its outermost atoms, moved by their initial-state shifts to the mean of that element's atoms there.", "doubt": "The energy of the hole in O was slow to settle, so such a line, and the shifts from it, are less sure.", "binding_energy_eV": {"O 1s": {"r²SCAN": 533.14, "HSE06": 533.09, "PBEsol": 533.43}}, "electronic_permittivity_in_the_slab's_middle_in_r²SCAN": 4.4, "change_of_the_vacuum_level_from_the_clean_face's_in_r²SCAN_eV": -0.2}, "lines": [{"line": "O 1s", "atom": "O1", "which_is": "O in C2H3O2, bonded to C, and to 2 La of the surface", "atoms_like_it_with_itself": 2, "bond_lengths_ang": {"C": [1.27], "surface La": [2.69, 2.86]}, "height_over_the_clean_face's_outermost_heavy_atom_ang": 1.4, "doubt": "Its energy was slow to settle, as La₂O₃'s is without a hole too, and so is a little less sure.", "binding_energy_eV": {"r²SCAN": 536.31, "HSE06": 536.31, "PBEsol": 536.35}, "shifts": [{"from": "the substrate's own line", "eV": {"r²SCAN": 3.17, "HSE06": 3.22, "PBEsol": 2.92}, "initial-state_part_in_r²SCAN_eV": 1.75, "final-state_part_in_r²SCAN_eV": 1.42}, {"from": "free AcOH's O bonded to C", "eV": {"r²SCAN": -1.87, "HSE06": -1.88, "PBEsol": -1.91}, "initial-state_part_in_r²SCAN_eV": 0.01, "final-state_part_in_r²SCAN_eV": -1.88}], "in_r²SCAN": {"bader_charge_without_and_with_the_hole_e": [-1.29, -0.74], "species'_gain_of_bader_electrons_with_the_hole": 0.16, "correction_for_the_hole's_images_already_included_eV": 3.07}}, {"line": "C 1s", "atom": "C2", "which_is": "C in C2H3O2, bonded to 2 O and C, and to La of the surface", "atoms_like_it_with_itself": 1, "bond_lengths_ang": {"O": [1.26, 1.27], "C": [1.51], "surface La": [3.17]}, "height_over_the_clean_face's_outermost_heavy_atom_ang": 1.8, "doubt": "Its energy was slow to settle, as La₂O₃'s is without a hole too, and so is a little less sure.", "binding_energy_eV": {"r²SCAN": 293.18, "HSE06": 293.48, "PBEsol": 293.11}, "shifts": [{"from": "free AcOH's C bonded to 2 O and C", "eV": {"r²SCAN": -2.08, "HSE06": -2.0, "PBEsol": -2.05}, "initial-state_part_in_r²SCAN_eV": -0.17, "final-state_part_in_r²SCAN_eV": -1.91}], "in_r²SCAN": {"bader_charge_without_and_with_the_hole_e": [1.64, 0.43], "species'_gain_of_bader_electrons_with_the_hole": 0.22, "correction_for_the_hole's_images_already_included_eV": 3.09}}, {"line": "C 1s", "atom": "C3", "which_is": "C in C2H3O2, bonded to 3 H and C", "atoms_like_it_with_itself": 1, "bond_lengths_ang": {"H": [1.09, 1.09, 1.1], "C": [1.51]}, "height_over_the_clean_face's_outermost_heavy_atom_ang": 2.9, "doubt": "Its energy was slow to settle, as La₂O₃'s is without a hole too, and so is a little less sure.", "binding_energy_eV": {"r²SCAN": 290.15, "HSE06": 290.24, "PBEsol": 290.07}, "shifts": [{"from": "free AcOH's C bonded to 3 H and C", "eV": {"r²SCAN": -1.42, "HSE06": -1.37, "PBEsol": -1.49}, "initial-state_part_in_r²SCAN_eV": -0.12, "final-state_part_in_r²SCAN_eV": -1.3}], "in_r²SCAN": {"bader_charge_without_and_with_the_hole_e": [-0.02, -1.1], "species'_gain_of_bader_electrons_with_the_hole": 0.12, "correction_for_the_hole's_images_already_included_eV": 3.31}}, {"line": "O 1s", "atom": "O4", "which_is": "surface O bonded to H and 3 La", "atoms_like_it_with_itself": 1, "bond_lengths_ang": {"H": [0.96], "La": [2.52, 2.58, 2.59]}, "height_over_the_clean_face's_outermost_heavy_atom_ang": 0.4, "doubt": "Its energy was slow to settle, as La₂O₃'s is without a hole too, and so is a little less sure.", "binding_energy_eV": {"r²SCAN": 535.97, "HSE06": 535.99, "PBEsol": 535.99}, "shifts": [{"from": "the substrate's own line", "eV": {"r²SCAN": 2.83, "HSE06": 2.9, "PBEsol": 2.57}, "initial-state_part_in_r²SCAN_eV": 1.41, "final-state_part_in_r²SCAN_eV": 1.42}], "in_r²SCAN": {"bader_charge_without_and_with_the_hole_e": [-1.38, -0.84], "correction_for_the_hole's_images_already_included_eV": 2.88}}, {"line": "O 1s", "atom": "O5", "which_is": "surface O bonded to 4 La", "atoms_like_it_with_itself": 1, "bond_lengths_ang": {"La": [2.33, 2.36, 2.41, 2.45]}, "height_over_the_clean_face's_outermost_heavy_atom_ang": -1.1, "doubt": "Its energy was slow to settle, as La₂O₃'s is without a hole too, and so is a little less sure.", "binding_energy_eV": {"r²SCAN": 532.92, "HSE06": 532.89, "PBEsol": 533.23}, "shifts": [{"from": "the substrate's own line", "eV": {"r²SCAN": -0.21, "HSE06": -0.2, "PBEsol": -0.2}, "initial-state_part_in_r²SCAN_eV": -0.36, "final-state_part_in_r²SCAN_eV": 0.15}], "in_r²SCAN": {"bader_charge_without_and_with_the_hole_e": [-1.34, -0.84], "correction_for_the_hole's_images_already_included_eV": 2.73}}], "agreement_of_the_functionals": {"shifts_whose_sign_they_agree_on": 6, "shifts_whose_sign_they_disagree_on": 0, "their_mean_span": "0.15 eV, or 8% of the shifts' mean size"}, "clean_face's_top_atoms'_binding_energies_in_r²SCAN_eV": ["O bonded to 3 La, 0.0 Å deep: 533.11", "O bonded to 6 La, 2.1 Å deep: 532.89"], "structure": {"about": "In Å, with z along the outward normal. The atoms with lines are numbered, and the rest of the species and the slab's nearest atoms follow.", "cell_ang": [[11.786, 0.0, 0.0], [-5.893, 10.207, 0.0], [0.0, 0.0, 24.0]], "atoms": ["O1 0.00 0.00 0.00", "C2 -1.13 -0.35 0.46", "C3 -1.15 -1.45 1.50", "O4 2.76 -0.38 -0.93", "O5 -1.26 -0.46 -2.45", "O -2.22 0.14 0.06", "H -0.77 -2.37 1.05", "H -2.16 -1.62 1.88", "H -0.48 -1.20 2.32", "H 2.45 -0.34 -0.02", "La 0.75 -1.56 -2.05", "La -3.32 -1.50 -1.93", "La -1.22 1.86 -1.81", "La -1.25 -0.41 -4.90", "La 4.72 -1.55 -1.99", "La 2.69 1.99 -1.95", "O -1.17 -3.03 -3.53", "O -3.54 0.90 -3.47", "O 1.11 0.83 -3.40", "O 0.75 -3.74 -1.27", "O 2.67 -2.50 -3.34", "O 4.58 0.68 -3.41", "O 6.56 -0.39 -1.26", "O -3.16 3.06 -1.29", "O 0.71 3.06 -1.29"]}, "run_times": ["the ground state of a slab in VASP, in PBEsol and then r²SCAN and then HSE06, with its answer to a field (98 atoms): 3,946 s on 16 vCPUs (AMD EPYC).", "a core hole of a slab in VASP, in PBEsol and then r²SCAN and then HSE06, 5 runs (98 atoms): 1,631 to 2,742 s each on 16 vCPUs (AMD EPYC)."]}